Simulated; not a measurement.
{"formula": "TlCr2SnO8", "space_group": "C2/m", "property": "Bader charges", "method": {"name": "r²SCAN+U (U = 1 eV on Cr), with Bader's analysis of the density", "program": "our DFT code", "known_error": "In our tests on over 100 crystals, our DFT code's and VASP's mean charges of an element differed by 0.01 e in the median, and by about 0.3 e at most, in perchlorates, where our DFT code's match a calculation with all the electrons."}, "notes": ["Sites are numbered by element in the order of the structure's list, and are given only where an element's atoms differ by 0.05 e or more.", "A Bader charge is not an oxidation state: in a salt it's usually smaller, and in an alloy it also counts how the atoms share the space.", "Our own script averages the atoms' charges, and gives any maximum of the density on a bond between two like atoms of a non-metal or metalloid to those atoms.", "Electrons between the atoms, as in an electride, count as an atom's unless the density has a maximum there.", "The values leave out spin–orbit coupling.", "The remaining notes are on the crystal's structure and ground state.", "r²SCAN+U can choose the wrong magnetic order, or give one to a crystal that really has none."], "caution": "The crystal's structure or ground state is in some doubt; see the notes after the results.", "values": {"mean_charges_e": {"Tl": 0.91, "Cr": 2.17, "Sn": 2.64, "O": -0.99}, "charges_of_unlike_sites_e": {"O1": -1.01, "O2": -0.81, "O3": -1.06}, "mean_basin_volumes_Å3": {"Tl": 29.4, "Cr": 7.6, "Sn": 9.9, "O": 16.6}}, "structure": {"cell": {"a": 8.661, "b": 5.626, "c": 7.966, "beta": 96.22}, "sites": [["Tl", "2a", 0, 0, 0], ["Cr", "4i", 0.3814, 0, 0.7073], ["Sn", "2c", 0, 0, 0.5], ["O", "4i", 0.236, 0, 0.5498], ["O", "4i", 0.3164, 0, 0.8873], ["O", "8j", 0.0112, 0.2513, 0.3136]], "relaxed_in": "r²SCAN+U (U = 1 eV on Cr)", "starting_structure": "a calculated one from the Alexandria database"}, "ground_state": {"method": "r²SCAN+U", "program": "our DFT code", "energy_above_hull_meV_per_atom": 91, "magnetic_order": "ferromagnetic", "kind_of_order_is_decided_in_this_method": false}, "notes_on_the_results": {"notes": ["The basins leave out 3% of the cell, where the density is under 0.001 electrons per bohr³.", "The remaining notes are on the crystal's structure and ground state.", "The magnetic order is undecided, since the lowest states are too close to rank with confidence.", "The ground state's Fermi level lies about 0.5 eV above a gap of about 1.8 eV, with 1 electron between them for every 12 atoms.", "The crystal comes out as a metal with its U, which suits insulators: a U favours moments, and an order of charges or orbitals that would open a gap can be missed."]}, "run_times": {"this_property": ["Our DFT code, r²SCAN+U single point with Bader charges (12 atoms, 576 k-points, spin-polarised): 2.1 min on 16 vCPUs (Intel Xeon)."]}}